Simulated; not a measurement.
{"formula": "BaCr(PO4)2", "space_group": "P-3", "property": "electric field gradients and quadrupole couplings", "method": {"name": "r²SCAN+U (U = 1 eV on Cr)", "program": "dft", "known_error": "In our tests on 74 crystals, none a known magnet or with a U, 83 quadrupole couplings lay typically 10% from the measured ones, but small ones can be far off, and in four salts with nearly degenerate d orbitals Fe's Mössbauer splittings were mostly 1.6 to 3 times too large."}, "notes": ["The gradients are for atoms at rest. Vzz is the tensor's principal value of largest size. A coupling is the size of eQVzz/h, for the isotope's tabulated quadrupole moment Q (Stone, IAEA, INDC(NDS)-0833, 2021). A site's number counts its element's sites in the structure's order.", "The gradients are those of the magnetic state, whose order, uneven filling of the orbitals or slight distortion can give a site a gradient or an asymmetry that the structure's symmetry forbids. Where it makes a site's atoms differ, the largest is given. An NQR line leaves out the hyperfine field of that order, which would split it.", "The remaining notes are on the crystal's structure and ground state.", "r²SCAN+U can choose the wrong magnetic order, or give one to a crystal that really has none."], "caution": "The crystal's structure or ground state is in some doubt; see the notes after the results.", "structure": {"cell": {"a": 4.84, "c": 7.595}, "sites": [["Ba", "1a", 0, 0, 0], ["Cr", "1b", 0, 0, 0.5], ["P", "2d", "1/3", "2/3", 0.2868], ["O", "2d", "1/3", "2/3", 0.087], ["O", "6g", 0.0607, 0.3406, 0.3506]], "relaxed_in": "r²SCAN+U (U = 1 eV on Cr)", "starting_structure": "a calculated one from the Alexandria database"}, "values": {"sites": {"Ba": {"Vzz_1e21_V_per_m2": 9.39, "asymmetry": 0.0, "isotope": "137Ba", "quadrupole_coupling_size_MHz": 53.6, "highest_NQR_line_MHz": 26.8}, "Cr": {"Vzz_1e21_V_per_m2": 8.25, "asymmetry": 0.0, "isotope": "53Cr", "quadrupole_coupling_size_MHz": 29.9, "highest_NQR_line_MHz": 15.0}, "P": {"Vzz_1e21_V_per_m2": -2.16, "asymmetry": 0.0}, "O1": {"Vzz_1e21_V_per_m2": 7.22, "asymmetry": 0.0, "Vzz_axis": "along c (towards a neighbouring P)", "isotope": "17O", "quadrupole_coupling_size_MHz": 4.47, "highest_NQR_line_MHz": 1.34}, "O2": {"Vzz_1e21_V_per_m2": 9.6, "asymmetry": 0.22, "Vzz_axis": "at 12° to its shortest bond (to P)", "isotope": "17O", "quadrupole_coupling_size_MHz": 5.94, "highest_NQR_line_MHz": 1.77}}}, "ground_state": {"method": "r²SCAN+U", "program": "dft", "energy_above_hull_meV_per_atom": 16, "magnetic_order": "ferromagnetic", "kind_of_order_is_decided_in_this_method": false}, "notes_on_the_results": {"notes": ["By Löwdin's projections, O1's p orbital along the axis of Vzz holds 1.56 electrons, and the two across it 1.74 each on average; O2's p orbital along the axis of Vzz holds 1.53 electrons, and the two across it 1.75 each on average. These counts move charge from anions to cations, so they compare only between sites with like neighbours, and to about 0.03 electron. In our tests such counts followed large changes of a gradient, but not always those of about 10%.", "The remaining notes are on the crystal's structure and ground state.", "Another structure of this formula, one from OQMD in space group C2/m, lies 9 meV per atom below the crystal.", "The magnetic order is undecided, since the lowest states are too close to rank with confidence.", "The electrons with a U may settle in several states, and this is the lowest that a search found in this cell.", "In our tests on oxides of tetravalent or pentavalent Cr, so narrow a gap in r²SCAN with a U was typically a quarter of HSE06's. So it may be several times too narrow, though the only one that we could set against measurement was too wide."]}, "run_times": {"this_property": ["r²SCAN+U single point with electric field gradients (12 atoms, 288 k-points, spin-polarised): 14 s on 16 vCPUs (AMD EPYC).", "r²SCAN+U single point (12 atoms, 288 k-points, spin-polarised): 17 s on 16 vCPUs (AMD EPYC).", "Together these used 8.3 vCPU-minutes."]}}